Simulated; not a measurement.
{"material": "amorphous Al₉₁Zr₉ oxynitride with 41% N", "nominal_atomic_percent": {"Al": 39.87, "N": 23.03, "O": 33.15, "Zr": 3.94}, "how_its_cells_were_made": "The learned potential PET-MAD-S 1.6 cooled 6 melts of about 101 atoms (starting temperature 3500 to 4200 K) at 76 to 240 K/ps, with its pressure corrected to DFT's, to 45% of their starting temperature, and then to 300 K in a few ps. VASP, in r²SCAN+rVV10 without spin, then relaxed each glass's atoms and volume at 0 K. Springs kept the hot anions from pairing. So fast a quench leaves more disorder than a real glass has, and the composition may really crystallise or unmix.", "cell": "Number 1 of 6. One cell's values scatter about the glass's.", "atoms_in_the_cell": {"Al": 39, "N": 23, "O": 32, "Zr": 4}, "structure": {"method": "A learned potential's quench, last relaxed in r²SCAN+rVV10 by our DFT code.", "cubic_cell_side_angstrom": 10.26, "positions_angstrom": {"Al": [[9.77, 9.95, 1.29], [6.44, 3.69, 4.06], [5.8, 7.45, 8.22], [9.64, 4.77, 7.4], [3.33, 8.95, 9.44], [4.86, 0.3, 4.31], [1.54, 1.52, 8.93], [0.63, 7.64, 2.92], [7.99, 4.32, 1.95], [1.54, 6.1, 9.35], [5.65, 1.6, 1.79], [8.82, 7.63, 6.97], [4.41, 4.83, 9.11], [5.98, 10.09, 7.48], [6.16, 8.05, 5.67], [3.02, 3.09, 0.94], [2.77, 0.33, 2.11], [7.57, 5.35, 9.24], [7.18, 10.0, 0.23], [10.02, 9.91, 5.36], [0.26, 2.67, 5.04], [5.28, 4.8, 6.39], [3.21, 6.78, 6.92], [5.33, 2.1, 9.02], [7.84, 1.35, 3.76], [6.15, 6.72, 0.79], [2.07, 3.93, 7.17], [5.55, 5.99, 3.52], [9.08, 0.2, 8.34], [0.6, 4.96, 1.88], [2.44, 8.72, 4.83], [1.43, 8.99, 7.59], [1.0, 5.81, 5.12], [3.3, 1.04, 6.62], [10.03, 3.37, 9.68], [3.05, 5.96, 1.54], [3.96, 8.23, 2.35], [8.18, 5.81, 5.08], [10.15, 2.08, 2.36]], "N": [[6.81, 8.42, 1.12], [4.74, 6.51, 1.94], [6.28, 0.4, 3.12], [2.36, 7.58, 8.41], [7.46, 0.89, 7.75], [3.8, 1.89, 2.12], [8.93, 9.55, 9.94], [5.8, 6.02, 9.27], [4.83, 4.54, 4.55], [3.48, 9.55, 3.55], [0.91, 4.61, 8.42], [9.69, 6.11, 6.14], [6.1, 1.15, 0.09], [9.4, 8.38, 2.21], [7.72, 5.72, 0.79], [8.49, 3.93, 8.68], [2.41, 4.39, 2.13], [0.52, 6.34, 0.6], [7.37, 5.23, 3.54], [1.63, 4.04, 5.39], [2.38, 6.98, 5.39], [9.91, 9.15, 7.13], [9.69, 3.61, 1.33]], "O": [[1.04, 0.48, 1.63], [2.06, 10.12, 8.9], [9.4, 3.37, 6.29], [1.63, 2.63, 10.25], [3.13, 5.63, 10.05], [10.07, 1.65, 8.82], [8.48, 10.12, 4.53], [2.6, 9.66, 6.37], [2.32, 7.4, 2.36], [5.65, 3.5, 7.77], [8.56, 6.75, 8.57], [4.64, 1.0, 7.79], [6.65, 3.05, 2.36], [7.04, 5.04, 6.27], [5.48, 9.69, 5.78], [4.29, 3.28, 9.92], [4.95, 8.89, 8.68], [7.0, 8.38, 7.34], [0.75, 8.84, 4.3], [6.91, 2.35, 5.06], [9.15, 2.58, 3.81], [2.4, 2.25, 7.56], [3.62, 4.99, 7.41], [1.29, 2.28, 3.47], [5.04, 6.89, 6.64], [3.5, 9.28, 0.9], [3.9, 1.65, 5.08], [8.74, 0.89, 2.05], [0.54, 1.11, 5.75], [5.72, 7.71, 3.97], [7.85, 7.61, 5.19], [0.31, 5.93, 3.42]], "Zr": [[9.0, 7.38, 0.37], [7.48, 8.82, 3.13], [7.61, 2.78, 7.04], [3.02, 3.28, 3.89]]}}, "density": {"method": "The volume that VASP's r²SCAN+rVV10 gave after the learned potential's quench.", "known_error": "It was 4% from the measured density (root mean square) in 45 oxide glasses and dense films.", "g_per_cm3": 3.46}, "thermal_conductivity": {"method": "Calculated by the harmonic theory of Allen and Feldman, in r²SCAN+rVV10 without spin, by our plane-wave PAW DFT code. That relaxed the cell's atoms again at its volume, to 0.003 eV/Å, and found its force constants by perturbation theory, at 500 eV and Γ. They were interpolated to 4×4×4 wavevectors, with the long-ranged forces of the Born charges. A mode's diffusivity sums its couplings to the others by the heat flux, and we gave that sum's delta function a Gaussian's standard deviation of 1.6 meV, which is four spacings of the lower half of the modes. The modes have Bose–Einstein statistics, and the structure is frozen at every temperature. Anharmonicity, the long free paths of sound waves, any electrons' heat and a film's interfaces are left out.", "known_error": "It usually reads low, and it failed its check on films. For about 55 bulk oxide glasses at room temperature, it gave a median 0.8 of the measured value, and 0.65 to 1.1 for eight in ten. About a quarter of those were measured as diffusivities, which we multiplied by our own heat capacities. For 19 oxide and nitride films the median was 0.8 too, but that range was 0.5 to 1.6, and it predicted the changes between one laboratory's films no better than assuming none. In–Zn and In–Ga–Zn oxides read 0.45 to 0.75, and no oxide of Hf or Zr could be checked. Other temperatures are nearly unchecked, and the cold values can be much lower still, as Si₃N₄'s was at 100 K.", "cautions": ["Some of these results are doubtful; see the notes after them."], "at_300_k_w_per_m_k": 1.44, "along_x_y_and_z_at_300_k_w_per_m_k": [1.36, 1.5, 1.47], "by_temperature_w_per_m_k": {"100 K": 0.544, "150 K": 0.872, "200 K": 1.12, "250 K": 1.31, "300 K": 1.44, "400 K": 1.62, "500 K": 1.72, "600 K": 1.78}, "notes_on_the_results": {"cautions": ["In this cell, halving or doubling the Gaussian changes the value at 100 K by 13%."]}}, "dielectric_response": {"method": "Perturbation theory in r²SCAN+rVV10 by our DFT code, on a shifted 2×2×2 mesh, with the ions' part from the harmonic modes at Γ. One soft mode can dominate that part in a cell.", "known_error": "These weren't themselves checked against measurements. In 356 oxide cells both constants were a median 2% above those of a method in VASP, whose static constant erred by about 25% against measured oxides. That one was 1.6 to 1.8 times too high for five of nine films with much La or Zr, and only 0.4 to 0.6 of the four highest measured constants, those of Nb₂O₅, SrTa₂O₆, LaLuO₃ and a bismuth borate.", "electronic_dielectric_constant": 3.79, "static_dielectric_constant": 11.3, "mean_born_charges_e": {"Al": 2.73, "N": -2.45, "O": -2.12, "Zr": 4.49}}, "notes_on_the_results": {"remarks": ["1 of the 6 melts showed Bragg peaks at first, and ended amorphous only when cooled again, faster."]}, "run_times": ["r²SCAN+rVV10 relaxation, perturbation theory with a field and Allen–Feldman sums in our DFT code (98 atoms): 330 s on 16 vCPUs (AMD EPYC)."]}